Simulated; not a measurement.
{"fragment": "CH3CH2CH2", "formula": "C3H7", "face": "Ni(111)", "about": "Part of a network of reactions for the thermal atomic layer deposition of Ni on itself. The slab was cut from the crystal at rev-vdW-DF2's lattice (a = 3.497 Å), and is 6.1 Å thick, with its lowest 50% of atoms held. It's a magnet in rev-vdW-DF2, with up to 0.7 μB on an atom, and the learned potentials that proposed its structures take no spin. In rev-vdW-DF2's tests of this slab with Cl, CO and an adatom, a finer k-mesh than the energies' moved an energy of adsorption by up to 0.01 eV (0.8%), a wider cell (where the site was the same) by 0.007 eV (0.4%), and more held layers by 0.01 eV (0.6%), where the percentages are of those energies' mean size. r²SCAN+rVV10 makes the clean slab a stronger magnet than rev-vdW-DF2 does (0.81 μB an atom against 0.65), and can stand apart on it: counted from CH₄ and H₂, it puts a C atom 0.48 eV higher, against at most 0.13 on the pure metals without spin.", "method": "Plane-wave PAW DFT. rev-vdW-DF2 made the structures and vibrations, from starts that learned potentials proposed, and r²SCAN+rVV10, optB88-vdW and RPBE are single points on those structures. optB88-vdW is close kin to rev-vdW-DF2, so their agreement shows little, and RPBE has no dispersion, so it binds large fragments too weakly. A star marks what is adsorbed. Each fragment is alone in its cell on a clean face, where a film that grows is crowded and rough. Energies are electronic, with no zero-point energy unless they say so. The slab is Ni64, with its lowest 32 atoms held, in a cell of 0.85 nm² by 25 Å, with a dipole correction. Its k-mesh is 2×2 shifted for structures and 3×3 shifted for energies, which are extrapolated from a Gaussian smearing of 0.2 eV. Each energy had a search for lower electronic states. rev-vdW-DF2's also tested for a magnet, and the other methods have spin only where it found one. Free molecules and solids were relaxed in rev-vdW-DF2 too, in cells and meshes of their own, and each method has one cutoff for them and the slab. Atoms count as bonded within 1.22 times the sum of their covalent radii plus 0.1 Å, and hollows of different stacking aren't told apart. Wavenumbers are with the slab held still, so by the reduced mass the stretch of a bond to one of its atoms is too low, by up to about half where that atom is much the lighter.", "search": "The learned potential PET-MAD relaxed 112 starts, which were made by docking it at random sites. It then tried 64 changes to the lowest. Another learned potential relaxed 144 more starts. DFT relaxed 5 of the proposed structures.", "known_errors": ["Against 9 binding energies of H, O and small molecules on Ru, Rh and Ir, derived from measurements, the mean absolute error was 0.33 eV (29% of the mean size) in rev-vdW-DF2, 0.49 (43%) in r²SCAN+rVV10, 0.33 (29%) in optB88-vdW and 0.29 (25%) in RPBE. In rev-vdW-DF2, all of them were too strong. RPBE's error is mostly that of NH₃ and two alkanes, which it binds too weakly or not at all. In rev-vdW-DF2, 7 differences between them of over 0.2 eV (0.61 on average) were 25% off, and 100% had the right sign. So rev-vdW-DF2 missed our pass mark (0.2 eV and 25%, with differences under 50% off and 85% right in sign). Trends between faces are barely tested. No measured case had a halogen, a precursor or a large ligand, or was on Mo or a compound.", "A random 75 early fragments were searched again, about three times as hard and from another seed. In rev-vdW-DF2 that found a state over 0.1 eV lower (3% of a mean formation energy) in 6 of them, by at most 0.8 eV. The larger ones among them had had about 50 to 65 starts on PET-MAD, where later ones have 112."], "first_starts_that_became_something_else_on_PET-MAD": {"CH3CHCH2* + H*": 1}, "formation_energy_eV": {"reaction": "3 CH4(g) → CH3CH2CH2* + 2.5 H2(g)", "rev-vdW-DF2": 1.6, "r²SCAN+rVV10": 1.67, "optB88-vdW": 1.66, "RPBE": 2.88, "range": "1.28 eV, 66% of their mean size (0.07 eV without RPBE)", "signs": "agree"}, "in_rev-vdW-DF2": {"bonded": "C to 3 Ni; C to 1 Ni; H to 1 Ni", "bonds_to_the_slab_Å": {"C1–Ni(s)": [2.09, 2.1, 2.19], "C4–Ni(s)": [2.35], "H5–Ni(s)": [1.82]}, "own_bonds_Å": {"C1–C4": 1.53, "C4–H5": 1.15, "C4–C7": 1.52}, "bader_charge_e": -0.24, "bader_charges_e": {"C1": -0.33, "C4": 0.01, "C7": 0.03}, "work_function_eV": {"clean": 5.33, "with_it": 4.46}, "d_band_centre_of_the_bonded_atoms_when_clean_eV": -1.46, "moment_of_the_cell_μB": {"clean": 41.45, "with_it": 40.8}, "largest_move_of_a_slab_atom_Å": 0.11, "wavenumbers_cm-1": "69 91 141 169 203 239 309 418 497 719 859 986 1008 1019 1129 1133 1232 1262 1281 1358 1426 1435 1459 2339 2639 2662 2915 2954 2984 3015", "poses_and_their_eV_above_it_on_the_structures_mesh": [["C to 3 Ni; C to 1 Ni; H to 1 Ni", 0.0], ["C to 3 Ni; C to 1 Ni", 0.0], ["C to 3 Ni; H to 1 Ni (×2)", 0.02]], "structure_Å": "C1 0.00 0.00 1.64; H2 0.88 0.64 1.94; H3 -0.89 0.63 1.94; C4 0.02 -1.31 2.44; H5 -0.04 -2.26 1.80; H6 -0.90 -1.38 3.04; C7 1.27 -1.47 3.30; H8 1.28 -2.43 3.82; H9 1.33 -0.66 4.05; H10 2.18 -1.42 2.68; Ni(s) -0.01 -1.57 0.11; Ni(s) -1.26 0.59 0.06; Ni(s) 1.25 0.59 0.06"}, "run_times": ["a search for a fragment's poses with the learned potential PET-MAD (74 atoms): 612 s on 16 vCPUs (Intel Xeon).", "relaxations with a learned potential, and not DFT (74 atoms): 23 s on one shared H100.", "rev-vdW-DF2 relaxation of a slab, 6 runs (64 to 74 atoms): 78 to 785 s each on 16 vCPUs (AMD EPYC, Intel Xeon).", "rev-vdW-DF2 single point on a slab, with a search for lower electronic states, 4 runs (64 to 74 atoms): 123 to 395 s each on 16 vCPUs (AMD EPYC, Intel Xeon).", "r²SCAN+rVV10 single point on a slab, with a search for lower electronic states, 2 runs (64 to 74 atoms): 504 to 859 s each on 16 vCPUs (AMD EPYC).", "optB88-vdW single point on a slab, with a search for lower electronic states, 2 runs (64 to 74 atoms): 429 to 463 s each on 16 vCPUs (Intel Xeon).", "RPBE single point on a slab, with a search for lower electronic states, 2 runs (64 to 74 atoms): 187 to 194 s each on 16 vCPUs (AMD EPYC, Intel Xeon).", "rev-vdW-DF2 force constants of an adsorbate by finite differences in the DFT code, 2 runs (74 atoms): 508 to 745 s each on 16 vCPUs (AMD EPYC, Intel Xeon)."]}